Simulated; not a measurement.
{"formula": "BaSr2Ga2Ge2", "space_group": "Immm", "property": "electric field gradients and quadrupole couplings", "method": {"name": "r²SCAN", "program": "dft", "known_error": "In our tests on 74 crystals, 83 quadrupole couplings of various elements lay typically 10% from the measured ones, and within 25% four times in five, though small ones can be far off."}, "notes": ["The gradients are for atoms at rest. Vzz is the tensor's principal value of largest size. A coupling is the size of eQVzz/h, for the isotope's tabulated quadrupole moment Q (Stone, IAEA, INDC(NDS)-0833, 2021)."], "caution": "Some of these results are doubtful; see the notes after them.", "structure": {"cell": {"a": 4.263, "b": 4.955, "c": 19.05}, "sites": [["Ba", "2a", 0, 0, 0], ["Sr", "4j", 0.5, 0, 0.1833], ["Ga", "4i", 0, 0, 0.4344], ["Ge", "4j", 0.5, 0, 0.3589]], "relaxed_in": "r²SCAN", "starting_structure": "a calculated one, made by putting other elements into a structure from the Materials Project or the Crystallography Open Database and relaxing it with the learned potential PET-OMat"}, "values": {"sites": {"Ba": {"Vzz_1e21_V_per_m2": 5.73, "asymmetry": 0.81, "isotope": "137Ba", "quadrupole_coupling_size_MHz": 32.7, "highest_NQR_line_MHz": 18.1}, "Sr": {"Vzz_1e21_V_per_m2": 0.12, "asymmetry": 0.06, "isotope": "87Sr", "quadrupole_coupling_size_MHz": 0.915, "highest_NQR_line_MHz": 0.152}, "Ga": {"Vzz_1e21_V_per_m2": -1.67, "asymmetry": 0.21, "Vzz_axis": "along c (towards a neighbouring Ga)", "isotope": "69Ga", "quadrupole_coupling_size_MHz": 6.89, "highest_NQR_line_MHz": 3.47}, "Ge": {"Vzz_1e21_V_per_m2": 5.32, "asymmetry": 0.84, "isotope": "73Ge", "quadrupole_coupling_size_MHz": 25.2, "highest_NQR_line_MHz": 3.95}}}, "ground_state": {"method": "r²SCAN", "program": "dft", "energy_above_hull_meV_per_atom": 3, "magnetic_order": "none"}, "notes_on_the_results": {"notes": ["By Löwdin's projections, Ga's p orbital along the axis of Vzz holds 0.74 electrons, and the two across it 0.74 each on average. These counts move charge from anions to cations, so they compare only between sites with like neighbours, and to about 0.03 electron. In our tests an imbalance of under 0.2 electron followed the gradient poorly.", "At Ba, Sr and Ge, a coarser mesh of k-points may change the gradient by up to a quarter, or by 0.04 × 10²¹ V/m² where it is small.", "Where the asymmetry is near 1, Vzz's sign and axis say little."]}, "run_times": {"this_property": ["r²SCAN single point with electric field gradients, 2 runs (7 atoms): 13 s (1,125 k-points) and 19 s (2,160 k-points) on 16 vCPUs (AMD EPYC).", "r²SCAN single point (7 atoms, 480 k-points): 30 s on 4 vCPUs (AMD EPYC).", "Together these used 11 vCPU-minutes."]}}